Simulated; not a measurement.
{"formula": "MgNiPdF6", "space_group": "P4_2nm", "property": "band gap", "method": {"name": "HSE06, without phonons or spin–orbit coupling", "program": "dft", "known_error": "In our tests on 44 magnetic insulators of 3d metals, HSE06 missed the measured gap, mostly an edge of absorption, by 0.7 eV on average, and was usually too wide."}, "notes": ["Excitations within a partly filled d shell can absorb light far below this gap.", "The remaining notes are on the crystal's structure and ground state.", "r²SCAN+U can choose the wrong magnetic order, or give one to a crystal that really has none."], "values": {"band_gap_eV": 3.94, "gap_type": "indirect", "valence_top_at": "R", "conduction_bottom_at": "M", "least_direct_gap_eV": 4.01, "least_direct_gap_at": "R", "sizes_of_the_largest_moments_within_atomic_spheres_μB": {"Ni": 1.76, "Pd": 1.46}}, "structure": {"cell": {"a": 4.777, "c": 9.474}, "sites": [["Mg", "2a", 0, 0, 0], ["Ni", "2a", 0, 0, 0.3347], ["Pd", "2a", 0, 0, 0.6672], ["F", "4c", 0.1824, 0.1824, 0.1665], ["F", "4c", 0.2031, 0.2031, 0.8461], ["F", "4c", 0.2052, 0.2052, 0.4895]], "relaxed_in": "r²SCAN+U (U = 2.4 eV on Ni)", "starting_structure": "a calculated one from the Alexandria database"}, "ground_state": {"method": "r²SCAN+U", "program": "dft", "energy_above_hull_meV_per_atom": 20, "band_gap_eV": 2.19, "magnetic_order": "antiferromagnetic"}, "run_times": {"this_property": ["HSE06 single point with band energies (18 atoms, 75 k-points, bands at 5 k-points, spin-polarised): 82 s on 16 vCPUs (AMD EPYC)."]}}